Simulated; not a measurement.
{"formula": "Cs2Bi2Al2O7", "space_group": "P-3m1", "property": "spin–orbit splittings at the band edges", "method": {"name": "r²SCAN with spin–orbit coupling", "program": "dft", "known_error": "In our tests on 11 semiconductors with no atom heavier than tellurium, r²SCAN's split-off energies were typically 5% under the measured ones (in Carrier and Wei, arXiv:cond-mat/0403409), while its gaps are usually too narrow, and its spin splittings have had only one test against measurement (Sakano et al., arXiv:1205.3005)."}, "notes": ["The bands, and so the gap, were made self-consistent with spin–orbit coupling, with no atom moved.", "The crystal has an inversion, which with time reversal keeps every level twofold, so no band's spins are split."], "structure": {"cell": {"a": 5.831, "c": 8.864}, "sites": [["Cs", "2d", "1/3", "2/3", 0.4068], ["Bi", "2d", "1/3", "2/3", 0.8623], ["Al", "2c", 0, 0, 0.1951], ["O", "1a", 0, 0, 0], ["O", "6i", 0.1639, 0.8361, 0.7333]], "relaxed_in": "r²SCAN", "starting_structure": "a calculated one, made by putting other elements into a structure from the Materials Project or the Crystallography Open Database and relaxing it with the learned potential PET-OMat"}, "values": {"r²SCAN_gap_without_the_coupling_eV": 3.81, "r²SCAN_gap_with_the_coupling_eV": 3.75, "valence_top_at": "Γ", "conduction_bottom_at": "K", "valence_spin_splitting_meV": 0, "valence_spin_splitting_coefficient_α_eV_Å": 0, "conduction_spin_splitting_meV": 0, "conduction_spin_splitting_coefficient_α_eV_Å": 0}, "ground_state": {"method": "r²SCAN", "program": "dft", "energy_above_hull_meV_per_atom": 0, "magnetic_order": "none"}, "notes_on_the_results": {"notes": ["Without the coupling, neither edge is a threefold level that lies clear of the other bands, so no split-off energy is given.", "The remaining notes are on the crystal's structure and ground state.", "Without spin–orbit coupling, a wide gap in r²SCAN of an oxide of Bi is typically within about 10% of the measured edge of absorption."]}, "run_times": {"this_property": ["r²SCAN+SOC single point with band energies (13 atoms, 36 k-points, with a search for the band edges over many further k-points): 14 s on 16 vCPUs (Intel Xeon)."]}}